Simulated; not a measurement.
{"formula": "FeNi14Ir", "space_group": "Amm2", "property": "orbital make-up of the electronic states", "method": {"name": "r²SCAN, with Löwdin's projections of the states", "program": "our DFT code", "known_error": "In our tests on 61 crystals, our DFT code and VASP agreed within 0.05 eV on a centre and 1 point on a share nine times in ten, but another choice of orbitals often changes a share by 10 to 60% of itself, and typically moves a centre by 0.1 eV, or by 0.3 for an early metal's d and 0.7 for a metal's p."}, "notes": ["Our DFT code projects the states on free atoms' orbitals, made orthogonal by Löwdin's method, and our own script averages over energy, so counts and shares are approximate.", "A shell's centre is the mean energy of the middle 80% of its filled states, over all its element's atoms, and its marks are the means around their 10% and 90% points. Its count includes its share of the bonds, so a formally empty shell has one too.", "Energies are from the Fermi level, and states are counted down to −12 eV. A shell may have gaps between its marks, so its centre is a mean and needn't be a level. Weight in a distant band can pull a mark far out, and the centre too.", "Densities of states are of both spins, and are converged to about 5%, except beside narrow peaks and in dips. Those at the Fermi level are averaged over about 0.1 eV, so beside a steep edge they take in its tail.", "The rest of the states lies in shells that aren't named, such as most elements' outer s, or in no orbital, as between the atoms. Most metals' empty p shells aren't projected on, so their neighbours' counts and shares take in part of that weight.", "These states are calculated without spin–orbit coupling, which would split Ir 5d.", "The remaining notes are on the crystal's structure and ground state.", "r²SCAN puts the magnetic metals Cr, Fe and Co too low in energy beside many of their compounds, so one that has been made can seem unstable, most of all where that element is among its competing phases.", "r²SCAN can give a metal moments that are too large, or that the real one lacks, and can choose the wrong order."], "values": {"filled_shells": {"Fe 3d": {"electrons_per_atom": 6.6, "centre_eV": -3.58, "lower_mark_eV": -5.6, "upper_mark_eV": -1.2}, "Ni 3d": {"electrons_per_atom": 8.8, "centre_eV": -2.34, "lower_mark_eV": -4.3, "upper_mark_eV": -0.8}, "Ir 5d": {"electrons_per_atom": 8.1, "centre_eV": -3.73, "lower_mark_eV": -5.9, "upper_mark_eV": -0.7}}, "states_at_the_fermi_level_per_eV_per_atom": 1.02, "mean_states_per_eV_per_atom_in_ranges_from_the_fermi_level": {"−1.5 to 0 eV": 1.71, "−0.3 to 0 eV": 1.04, "0 to 0.3 eV": 1.1, "0 to 1.5 eV": 0.74}, "shares_at_the_fermi_level_percent": {"Ni 3d": 85, "Ir 5d": 4, "Fe 3d": 3, "the rest": 8}, "states_at_the_fermi_level_per_eV_per_atom_of_its_element": {"Fe 3d": 0.46, "Ni 3d": 0.99, "Ir 5d": 0.59}}, "structure": {"cell": {"a": 8.131, "b": 4.985, "c": 8.637}, "sites": [["Fe", "2a", 0, 0, 0], ["Ni", "2b", 0.5, 0, 0.168], ["Ni", "2b", 0.5, 0, 0.6674], ["Ni", "4c", 0.2516, 0, 0.8356], ["Ni", "4c", 0.2535, 0, 0.3336], ["Ni", "4d", 0, 0.2491, 0.2493], ["Ni", "4e", 0.5, 0.2507, 0.9167], ["Ni", "8f", 0.2541, 0.247, 0.085], ["Ir", "2a", 0, 0, 0.4992]], "relaxed_in": "r²SCAN", "starting_structure": "a calculated one from the Alexandria database"}, "ground_state": {"method": "r²SCAN", "program": "our DFT code", "energy_above_hull_meV_per_atom": 33, "magnetic_order": "ferromagnetic"}, "notes_on_the_results": {"notes": ["Within 1.5 eV of the Fermi level the density of states, per eV and atom and averaged over about 0.1 eV, is highest (2.90) at the lower end of that range. Within 1.5 eV of the Fermi level it is lowest (0.37) at +1.40 eV."]}, "run_times": {"this_property": ["Our DFT code, r²SCAN single point with density of states (16 atoms, 320 k-points, 1,800-point k-mesh for the density of states, spin-polarised): 7.4 min on 16 vCPUs (Intel Xeon)."]}}